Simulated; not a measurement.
{"formula": "Sc2Pd5Au", "space_group": "Pbam", "property": "orbital make-up of the electronic states", "method": {"name": "r²SCAN, with Löwdin's projections of the states", "program": "our DFT code", "known_error": "In our tests on 61 crystals, our DFT code and VASP agreed within 0.05 eV on a centre and 1 point on a share nine times in ten, but another choice of orbitals often changes a share by 10 to 60% of itself, and typically moves a centre by 0.1 eV, or by 0.3 for an early metal's d and 0.7 for a metal's p."}, "notes": ["Our DFT code projects the states on free atoms' orbitals, made orthogonal by Löwdin's method, and our own script averages over energy, so counts and shares are approximate.", "A shell's centre is the mean energy of the middle 80% of its filled states, over all its element's atoms, and its marks are the means around their 10% and 90% points. Its count includes its share of the bonds, so a formally empty shell has one too.", "Energies are from the Fermi level, and states are counted down to −12 eV, or −17 for Sc 3d. A shell may have gaps between its marks, so its centre is a mean and needn't be a level. Weight in a distant band can pull a mark far out, and the centre too.", "Densities of states are of both spins, and are converged to about 5%, except beside narrow peaks and in dips. Those at the Fermi level are averaged over about 0.1 eV, so beside a steep edge they take in its tail.", "The d shell of Sc is wide enough to take in part of the neighbours' states, so its weight in the filled states and at the Fermi level can be too high.", "These states are calculated without spin–orbit coupling, which would split Au 5d."], "caution": "Some of these results are doubtful; see the notes after them.", "values": {"filled_shells": {"Sc 3d": {"electrons_per_atom": 1.7, "centre_eV": -2.72, "lower_mark_eV": -5.1, "upper_mark_eV": -0.5}, "Pd 4d": {"electrons_per_atom": 9.3, "centre_eV": -2.84, "lower_mark_eV": -4.6, "upper_mark_eV": -1.2}, "Au 5d": {"electrons_per_atom": 9.6, "centre_eV": -4.78, "lower_mark_eV": -5.6, "upper_mark_eV": -2.3}}, "states_at_the_fermi_level_per_eV_per_atom": 0.22, "mean_states_per_eV_per_atom_in_ranges_from_the_fermi_level": {"−1.5 to 0 eV": 0.79, "−0.3 to 0 eV": 0.28, "0 to 0.3 eV": 0.18, "0 to 1.5 eV": 0.15}, "shares_at_the_fermi_level_percent": {"Sc 3d": 35, "Pd 4d": 14, "Au 5d": 1, "the rest": 50}, "states_at_the_fermi_level_per_eV_per_atom_of_its_element": {"Sc 3d": 0.31, "Pd 4d": 0.05, "Au 5d": 0.017}}, "structure": {"cell": {"a": 5.633, "b": 11.26, "c": 4.023}, "sites": [["Sc", "4g", 0.2344, 0.1299, 0], ["Pd", "2b", 0, 0, 0.5], ["Pd", "4g", 0.2427, 0.3759, 0], ["Pd", "4h", 0.0123, 0.7501, 0.5], ["Au", "2d", 0, 0.5, 0.5]], "relaxed_in": "r²SCAN", "starting_structure": "a calculated one from the Alexandria database"}, "ground_state": {"method": "r²SCAN", "program": "our DFT code", "energy_above_hull_meV_per_atom": 0, "magnetic_order": "none"}, "notes_on_the_results": {"notes": ["Within 1.5 eV of the Fermi level the density of states, per eV and atom and averaged over about 0.1 eV, is highest (1.24) at the lower end of that range. Within 1.5 eV of the Fermi level it is lowest (0.053) at +0.75 eV.", "The rest of the states lies in shells that aren't named, such as most elements' outer s, or in no orbital, as between the atoms. At the Fermi level it is so large that the named shells are a poor description. Most metals' empty p shells aren't projected on, so their neighbours' counts and shares take in part of that weight."]}, "run_times": {"this_property": ["Our DFT code, r²SCAN single point with density of states (16 atoms, 252 k-points, 1,152-point k-mesh for the density of states): 67 s on 16 vCPUs (AMD EPYC)."]}}